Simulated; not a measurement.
{"formula": "FeCo3Ge", "space_group": "Cmcm", "property": "plasma frequency and Fermi velocity", "method": {"name": "r²SCAN", "program": "The DFT code and BoltzTraP2 26.3.1", "known_error": "In our tests on 28 metals, its plasma frequencies missed the measured ones by 13% in the median and were mostly too high, most of all in the magnets Fe and FeSn, at 1.7 and 2.6 times the measured."}, "notes": ["BoltzTraP2 interpolated the bands from 774 irreducible k-points. The sums over the Fermi surface are at 300 K, without spin–orbit coupling. The plasma frequency is Drude's, unscreened. All electrons are taken to have one mean free path λ, which isn't calculated. Correlations that make electrons heavier are left out.", "These are the figures of the magnetic order that is given, and can change much with that order.", "The remaining notes are on the crystal's structure and ground state.", "r²SCAN puts the magnetic metals Cr, Fe and Co too low in energy beside many of their compounds, so one that has been made can seem unstable, most of all where that element is among its competing phases.", "r²SCAN can give a metal moments that are too large, or that the real one lacks, and can choose the wrong order."], "values": {"plasma_frequency_eV": 5.68, "rms_fermi_velocity_1e5_m_per_s": 5.26, "resistivity_times_mean_free_path_1e-16_ohm_m2": 10.4, "lowest_plasma_frequency_eV": 5.0, "highest_plasma_frequency_eV": 6.15, "resistivity_times_mean_free_path_along_best_axis_1e-16_ohm_m2": 8.07, "resistivity_times_mean_free_path_along_worst_axis_1e-16_ohm_m2": 17.4, "spin_polarisation_of_current_percent": 78}, "structure": {"cell": {"a": 4.002, "b": 14.262, "c": 4.012}, "sites": [["Fe", "4c", 0, 0.1481, 0.25], ["Co", "4c", 0, 0.55, 0.25], ["Co", "4c", 0, 0.7499, 0.25], ["Co", "4c", 0, 0.9496, 0.25], ["Ge", "4c", 0, 0.3491, 0.25]], "relaxed_in": "r²SCAN", "starting_structure": "a calculated one from the Alexandria database"}, "ground_state": {"method": "r²SCAN", "program": "dft", "energy_above_hull_meV_per_atom": 37, "magnetic_order": "ferromagnetic"}, "notes_on_the_results": {"notes": ["The plasma frequency is 6.15 eV along c, 5.82 along a and 5.00 along b, with a root mean square of 5.68.", "The resistivity times λ is 8.07 × 10⁻¹⁶ Ω m² along c, 9.41 along a and 17.4 along b, with a harmonic mean of 10.4.", "The mean plasma frequency is 5.35 eV for the majority spin and 1.90 eV for the minority spin, which add in squares. In these sums the two spins have 0.16 and 0.35 states per eV and atom, with root-mean-square velocities of 8.82 and 2.12 × 10⁵ m/s. With one relaxation time, the current's spin polarisation is 78%, in favour of the majority spin."]}, "run_times": {"this_property": ["r²SCAN single point with band energies, 6 runs (10 atoms, 768 k-points, spin-polarised): from 28 s (bands at 302 k-points) to 37 s (bands at 320 k-points) on 16 vCPUs (AMD EPYC), summing to 3.2 min.", "BoltzTraP2, band interpolation and Boltzmann transport, 3 runs (10 atoms): from 31 s (11 bands, 132 irreducible k-points) to 35 s (12 bands, 774 irreducible k-points) on 4 vCPUs (AMD EPYC), summing to 1.7 min.", "Together these used 59 vCPU-minutes."]}}